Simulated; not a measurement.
{"formula": "Sr2Pd4Al3", "space_group": "Cmce", "property": "optical response and colour of a metal", "method": {"name": "r²SCAN", "program": "dft", "known_error": "In our tests on 21 metals, its reflectance near 633 nm missed the measured one by 4 percentage points in the median, but by 19 to 28 in copper, TiN and AuAl₂, and in an earlier test by 38 in VN."}, "notes": ["The spectrum is that of independent particles, without local fields or spin–orbit coupling. The free electrons' damping isn't calculated, but taken as 0.1 eV. The transitions between bands are smeared by 0.1 eV, and their lifetimes, which would smooth peaks and dips, are left out.", "A reflectance is a flat surface's at normal incidence, and the colour is that of its mirror reflection in daylight. They and ε are means over polarisations. The film is free-standing and has that mean ε, and the sunlight is AM1.5G. The sphere is far smaller than the wavelength, and a value for a range is a mean over photon energy.", "The lowest plasmon is taken as the first energy at which ε₁ rises through zero with an ε₂ under 2, or under 5 if that zero is sharp. The strongest peak of energy loss can lie far higher. Over 8 eV ε₁ often grazes zero, so the plasmon can be many eV wide, and another zero could have counted. Its energy hasn't been tested against measurement."], "structure": {"cell": {"a": 5.78, "b": 15.9, "c": 7.592}, "sites": [["Sr", "8f", 0, 0.1066, 0.4113], ["Pd", "8e", 0.25, 0.4342, 0.25], ["Pd", "8f", 0, 0.1867, 0.0159], ["Al", "4a", 0, 0, 0], ["Al", "8e", 0.25, 0.2735, 0.25]], "relaxed_in": "r²SCAN", "starting_structure": "a calculated one from the Alexandria database"}, "values": {"unscreened_plasma_energy_of_free_electrons_eV": 3.57, "least_unscreened_plasma_energy_over_polarisations_eV": 3.08, "polarisation_of_plasmon_and_onset": "along c", "lowest_plasmon_eV": 13.12, "interband_onset_eV": null, "reflectance_percent": {"450 nm": 47, "550 nm": 55, "633 nm": 59, "650 nm": 60}, "permittivity_at_633_nm": {"ε1": -6.6, "ε2": 12}, "interband_ε2": {"0.5 eV": 99, "0.75 eV": 62, "1 eV": 33, "1.25 eV": 23, "1.5 eV": 19, "2 eV": 12, "3 eV": 8.5, "5 eV": 5.2}, "plasmonic_quality_−ε1/ε2_at_633_nm": 0.53, "colour_CIELAB": {"L*": 79, "a*": 0, "b*": 8, "C*": 8}, "sunlight_absorbed_by_an_opaque_piece_percent": 36, "daylight_through_a_10_nm_film_percent": 36, "width_of_hyperbolic_range_eV": 0.0, "absorption_of_a_small_sphere_in_water_um2_per_um3": {"400 to 700 nm": 26, "700 to 1350 nm": 5.5}, "mean_interband_ε2_from_800_to_2500_nm": 43}, "ground_state": {"method": "r²SCAN", "program": "dft", "energy_above_hull_meV_per_atom": 62, "magnetic_order": "none"}, "notes_on_the_results": {"notes": ["The free electrons' plasma energy is 3.57 eV (3.6 along a, 3.1 along b and 4.0 along c). The plasmon is given for light polarised along c, where the crystal conducts best. That polarisation's ε₁ first rises through zero at 7.62 eV, but with an ε₂ of 2.8 that is too damped to count as a plasmon. With such a loss a zero counts only if its width is under a fifth of its energy, and this one's width is more than that energy. The lowest zero that is sharp, or has little loss, is the plasmon at 13.12 eV.", "For light polarised along c, the ε₂ of the transitions between bands is already over 1 at 0.3 eV, the lowest energy that is looked at, so no onset is given. A clear window, in which it stays under 1 just above the plasmon, is looked for only where the plasmon lies under 5 eV.", "At 633 nm, depending on the polarisation, it reflects 55% along a, 60% along b and 63% along c, a contrast of 8 points.", "The absorption of a small sphere of it in water has no strong, clear peak between 0.5 and 5 eV, but rises to 83 μm² per μm³ by 5 eV. The sphere's plasmon needs ε₁ near −3.5 and a small ε₂.", "From 4.14 eV to 4.87 eV, ε₁ is negative for one polarisation and positive for another, and that is the widest of several such stretches. But to count as hyperbolic it has to be larger in size than ε₂ in both, and no such range is 0.05 eV wide. Within that stretch it comes nearest at 4.48 eV, where ε is −1.1 + 4.3i along a, 0.96 + 5.5i along b and −1.1 + 6.0i along c."]}, "run_times": {"this_property": ["r²SCAN single point with independent-particle optics (18 atoms, 162 k-points, 263 bands, k·p interpolation between the k-points): 2.7 min on 16 vCPUs (Intel Xeon)."]}}